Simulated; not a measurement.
{"formula": "Sr4MgZn", "space_group": "P4/mmm", "property": "orbital make-up of the electronic states", "method": {"name": "r²SCAN, with Löwdin's projections of the states", "program": "our DFT code", "known_error": "In our tests on 61 crystals, our DFT code and VASP agreed within 0.05 eV on a centre and 1 point on a share nine times in ten, but another choice of orbitals often changes a share by 10 to 60% of itself, and typically moves a centre by 0.1 eV, or by 0.3 for an early metal's d and 0.7 for a metal's p."}, "notes": ["Our DFT code projects the states on free atoms' orbitals, made orthogonal by Löwdin's method, and our own script averages over energy, so counts and shares are approximate.", "A shell's centre is the mean energy of the middle 80% of its filled states, over all its element's atoms, and its marks are the means around their 10% and 90% points. Its count includes its share of the bonds, so a formally empty shell has one too.", "In our tests against measurement (in arXiv:1505.05245 and arXiv:2007.11150), r²SCAN put the d states of Zn and Cd 1.6 to 3.2 eV too high.", "Energies are from the Fermi level, and states are counted down to −17 eV. A shell may have gaps between its marks, so its centre is a mean and needn't be a level. Weight in a distant band can pull a mark far out, and the centre too.", "Densities of states are of both spins, and are converged to about 5%, except beside narrow peaks and in dips. Those at the Fermi level are averaged over about 0.1 eV, so beside a steep edge they take in its tail.", "The rest of the states lies in shells that aren't named, such as most elements' outer s, or in no orbital, as between the atoms. Most metals' empty p shells aren't projected on, so their neighbours' counts and shares take in part of that weight.", "The empty d shell of Sr is projected on for the shares, and not for the counts.", "The d shell of Sr is wide enough to take in part of the neighbours' states, so its weight at the Fermi level can be too high."], "structure": {"cell": {"a": 4.055, "c": 14.702}, "sites": [["Sr", "2g", 0, 0, 0.3745], ["Sr", "2h", 0.5, 0.5, 0.1475], ["Mg", "1a", 0, 0, 0], ["Zn", "1d", 0.5, 0.5, 0.5]], "relaxed_in": "r²SCAN", "starting_structure": "a calculated one from the Open Quantum Materials Database"}, "values": {"filled_shells": {"Zn 3d": {"electrons_per_atom": 10.0, "centre_eV": -7.1, "lower_mark_eV": -7.1, "upper_mark_eV": -7.1}}, "states_at_the_fermi_level_per_eV_per_atom": 0.92, "mean_states_per_eV_per_atom_in_ranges_from_the_fermi_level": {"−1.5 to 0 eV": 0.71, "−0.3 to 0 eV": 0.95, "0 to 0.3 eV": 0.92, "0 to 1.5 eV": 0.97}, "shares_at_the_fermi_level_percent": {"Sr 4d": 74, "the rest": 26}, "states_at_the_fermi_level_per_eV_per_atom_of_its_element": {"Sr 4d": 1.03, "Zn 3d": 0.006}}, "ground_state": {"method": "r²SCAN", "program": "our DFT code", "energy_above_hull_meV_per_atom": 25, "magnetic_order": "none"}, "notes_on_the_results": {"notes": ["Within 1.5 eV of the Fermi level the density of states, per eV and atom and averaged over about 0.1 eV, is highest (1.33) at +1.25 eV. Within 1.5 eV of the Fermi level it is lowest (0.42) at −1.05 eV."]}, "run_times": {"this_property": ["Our DFT code, r²SCAN single point with density of states, 2 runs (6 atoms, 243 k-points, 1,280-point k-mesh for the density of states): 32 to 33 s each on 4 vCPUs (AMD EPYC).", "Of these, the runs added for the analysis of the shells (methods run: r²SCAN) used 2.1 vCPU-minutes.", "Of these, the runs added for the analysis of the Fermi level (methods run: r²SCAN) used 2.2 vCPU-minutes.", "A calculation may also rest on runs that weren't added for it."]}}